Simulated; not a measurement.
{"formula": "Y4Ge2N", "space_group": "I4/mmm", "property": "electric field gradients and quadrupole couplings", "method": {"name": "r²SCAN", "program": "dft", "known_error": "In our tests on 74 crystals, 83 quadrupole couplings of various elements lay typically 10% from the measured ones, and within 25% four times in five, though small ones can be far off."}, "notes": ["The gradients are for atoms at rest. Vzz is the tensor's principal value of largest size. A coupling is the size of eQVzz/h, for the isotope's tabulated quadrupole moment Q (Stone, IAEA, INDC(NDS)-0833, 2021). A site's number counts its element's sites in the structure's order."], "caution": "Some of these results are doubtful; see the notes after them.", "values": {"sites": {"Y1": {"Vzz_1e21_V_per_m2": -21.4, "asymmetry": 0.11}, "Y2": {"Vzz_1e21_V_per_m2": -7.87, "asymmetry": 0.0}, "Ge": {"Vzz_1e21_V_per_m2": -5.57, "asymmetry": 0.0, "isotope": "73Ge", "quadrupole_coupling_size_MHz": 26.4, "highest_NQR_line_MHz": 4.4}, "N": {"Vzz_1e21_V_per_m2": 3.93, "asymmetry": 0.0, "Vzz_axis": "along c", "isotope": "14N", "quadrupole_coupling_size_MHz": 1.94, "highest_NQR_line_MHz": 1.46}}}, "structure": {"cell": {"a": 4.577, "c": 15.252}, "sites": [["Y", "4c", 0, 0.5, 0], ["Y", "4e", 0, 0, 0.1696], ["Ge", "4e", 0, 0, 0.3617], ["N", "2a", 0, 0, 0]], "relaxed_in": "r²SCAN", "starting_structure": "a calculated one from the Alexandria database"}, "ground_state": {"method": "r²SCAN", "program": "dft", "energy_above_hull_meV_per_atom": 100, "magnetic_order": "none"}, "notes_on_the_results": {"notes": ["By Löwdin's projections, N's p orbital along the axis of Vzz holds 1.34 electrons, and the two across it 1.45 each on average. These counts move charge from anions to cations, so they compare only between sites with like neighbours, and to about 0.03 electron. In our tests an imbalance of under 0.2 electron followed the gradient poorly.", "At Y1, Y2 and Ge, a coarser mesh of k-points may change the gradient by up to a quarter, or by 0.04 × 10²¹ V/m² where it is small."]}, "run_times": {"this_property": ["r²SCAN single point with electric field gradients (7 atoms, 2,700 k-points): 10 s on 16 vCPUs (AMD EPYC).", "r²SCAN single point with electric field gradients (7 atoms, 1,200 k-points): 16 s on 4 vCPUs (AMD EPYC).", "r²SCAN single point (7 atoms, 576 k-points): 13 s on 4 vCPUs (AMD EPYC).", "Together these used 4.6 vCPU-minutes."]}}